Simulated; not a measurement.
{"material": "amorphous SiO₂/largely crystalline HfO₂ with an oxide layer of 50% Al and 50% P", "family": "dipole layers between amorphous silica and largely crystalline hafnia", "design": {"dopant": "P", "codopant": "Al", "share": 50}, "added_cations_1e14_per_cm2": {"Al": 3.63, "P": 3.63}, "method": "Learned potentials made this structure. NEP89 quenched the two films, and PET-MAD relaxed them, and then, with every mass set to 25 u, melted the middle of the stack at 5000 K, held it at 3200 K for 4.5 ps, cooled it to 1400 K in 9 ps and then to 100 K, and relaxed it. r²SCAN at 500 eV (PAW, Γ point, dipole correction) then relaxed it for up to 12 steps, towards 0.12 eV/Å. Atoms tagged 0 stayed where the potentials put them, and those tagged 2 moved as one body. The undoped stacks' and crystalline oxides' values were calculated beforehand in the DFT code, with the same PAW files. A threshold shift is the vacuum step of a blank, which is the same stack with a layer of HfO₂, less this stack's. In trials with P alone, no chain of bonds joined the silica to the hafnia in 3 of 16 cells. The shift of such a cell is that of two separate faces with the oxide between them, and not of a bonded gate stack.", "check_against_measurements": "This method missed its check: for six elements, differences between mean shifts were 0.32 V off, where 0.25 was allowed and predicting no change gives 0.44. That supports a large change's direction, and not its size. The other quantities are unchecked. Measured with Al alone, in other stacks: +40 mV for each 10¹⁴/cm² (Suarez-Segovia et al., IEEE Electron Device Letters), and +0.12 V for 0.56 nm of its oxide (Zheng et al., IEEE Transactions on Electron Devices, 2022). No measured shift was compared for P.", "limits": "There is no silicon channel, gate metal or fixed charge, and the layer was put at the interface by hand. The potentials have no explicit long-range electrostatics. PET-MAD's energies favour large dipoles more than r²SCAN's do, so it probably exaggerates differences between layers. The slab's free faces can set its gap. The melt's height is fixed by an assumed volume for each oxide, which the added thickness mostly repeats.", "note": "This is one small glass. Its step scatters from glass to glass by 0.6 to 1.2 V, depending on the layer, so only the mean of many is a prediction. A state's shares are as the DFT code divides it among the atoms, and another division would give other shares.", "zero_of_the_shifts": "The blank only adds HfO₂ to HfO₂, which should shift nothing, yet its vacuum step lies 0.26 ± 0.05 V from that of the stack with no layer, for an unknown cause. So the zero of these shifts is unsure by about that much, and those from the blank were mostly more negative than the measured ones. This layer's mean shift is negative from the blank and positive from the stack with no layer, so the calculation doesn't show which way it moves a threshold.", "threshold_shift_of_all_cells_V": {"mean": -0.025, "standard_error": 0.11, "cells": 124, "mean_from_the_stack_with_no_layer": 0.246}, "r2SCAN": {"vacuum_step_hafnia_less_silica_eV": -2.066, "slab_gap_eV": 3.856, "highest_filled_state_shares": {"O": 0.94, "Si": 0.0, "Hf": 0.01, "P": 0.05, "Al": 0.0}, "lowest_empty_state_shares": {"O": 0.4, "Si": 0.0, "Hf": 0.6, "P": 0.0, "Al": 0.0}, "threshold_shift_V": 0.837, "largest_force_left_eV_per_angstrom": 0.074, "dopants": {"Al": {"effective_coordination_number": 4.09, "oxygen_bond_angstrom": 1.788, "share_of_its_oxygens_on_Si": 0.21, "share_of_its_oxygens_on_Hf": 0.5}, "P": {"effective_coordination_number": 3.9, "oxygen_bond_angstrom": 1.537, "share_of_its_oxygens_on_Si": 0.06, "share_of_its_oxygens_on_Hf": 0.69}}, "Si_O_Si_bridges": 46, "oxygens_on_one_Si": 4, "O_O_bonds": 0}, "structure_from_the_learned_potentials": {"cell_angstrom": [10.5, 10.5, 30.0], "elements": "O Si O O Si Si O O O O O Si O Si O Si O O Si O O O O Si Si O Si O Si O Si O O O Si Si O O Si O O O Si O Si O Si Si Si O O O Si Si O O O Si O O O O O O O Si O O O O O O O O O Hf Hf O O O O O O O O Hf O O O O O O O Hf O O O O O O Hf Hf O O O O Hf O Hf Hf O O O Hf Hf O O O O Hf O O O Hf O Hf O O O Hf Hf Hf O Hf O Hf O Hf Hf Hf Hf O O Hf O O O O O P O P Al Al O O P Al O Al O O P O O O O O", "tags": "100000110010011000101101101111001010101110010001001100001110001000001010212211122222122112221212211112211111122111121221112122222222221111221111111111111111111111111111", "positions_angstrom": [[8.553, 9.353, 9.857], [5.124, 1.172, 6.484], [5.323, 3.706, 8.822], [8.865, 1.651, 6.186], [7.66, 2.62, 6.705], [10.136, 1.412, 7.157], [7.792, 1.882, 12.91], [3.772, 0.364, 10.736], [8.237, 4.099, 6.453], [4.528, 6.225, 8.828], [0.424, 8.33, 12.472], [8.641, 9.618, 8.313], [7.549, 8.554, 5.462], [3.438, 0.939, 12.246], [2.971, 2.485, 12.047], [0.167, 6.698, 8.848], [8.772, 8.165, 7.611], [3.753, 8.69, 9.289], [2.855, 10.0, 9.697], [9.89, 0.076, 8.035], [9.63, 4.148, 10.489], [4.568, 1.001, 13.36], [0.75, 8.021, 8.051], [9.757, 7.434, 11.803], [0.927, 9.831, 12.024], [2.434, 0.303, 8.347], [7.379, 8.876, 10.854], [8.213, 7.954, 11.897], [2.165, 3.432, 11.052], [3.185, 4.213, 10.088], [5.025, 7.752, 8.872], [9.002, 6.321, 5.643], [6.33, 1.986, 10.575], [10.246, 2.674, 8.185], [8.677, 2.794, 13.922], [6.013, 2.256, 9.018], [9.701, 9.125, 16.997], [3.163, 4.462, 7.424], [10.025, 2.691, 9.834], [1.336, 4.572, 11.86], [7.052, 10.285, 11.582], [3.552, 1.296, 6.103], [1.809, 5.321, 7.122], [8.935, 1.643, 10.48], [9.44, 5.14, 6.671], [1.423, 5.681, 8.675], [2.34, 0.419, 6.738], [10.228, 4.624, 11.943], [8.935, 7.883, 6.003], [7.305, 10.165, 7.589], [1.432, 9.696, 10.469], [3.272, 6.893, 15.962], [4.047, 4.688, 8.816], [1.264, 8.144, 6.502], [5.156, 1.198, 8.121], [0.493, 4.634, 6.402], [6.192, 8.102, 10.03], [7.589, 1.316, 11.382], [9.705, 3.641, 13.08], [9.471, 5.82, 8.149], [0.996, 1.225, 6.332], [10.416, 8.448, 5.599], [9.713, 6.016, 12.529], [2.024, 6.709, 6.256], [6.22, 2.295, 5.993], [6.49, 9.203, 6.541], [7.465, 2.416, 8.31], [5.609, 8.139, 7.396], [10.224, 7.13, 10.292], [2.268, 9.375, 6.215], [1.056, 2.445, 10.349], [5.518, 10.246, 5.806], [4.417, 5.013, 24.488], [1.399, 5.542, 17.162], [6.902, 10.262, 22.721], [8.377, 3.263, 24.107], [9.336, 6.743, 20.393], [2.966, 10.445, 17.724], [3.112, 6.325, 18.565], [1.652, 3.259, 22.722], [4.42, 8.511, 24.485], [6.899, 3.264, 22.725], [9.624, 3.271, 22.52], [4.42, 1.512, 24.485], [0.494, 6.8, 19.309], [5.787, 5.013, 23.015], [4.377, 10.264, 22.528], [6.608, 4.656, 16.922], [5.542, 3.242, 18.972], [1.652, 6.759, 22.724], [1.977, 1.507, 24.535], [9.672, 1.515, 24.474], [8.085, 3.348, 18.842], [0.538, 5.01, 23.007], [0.824, 1.369, 17.143], [7.231, 8.514, 24.536], [1.976, 5.007, 24.537], [0.276, 1.541, 20.818], [5.545, 8.573, 20.715], [5.553, 1.456, 20.898], [1.483, 1.713, 19.069], [0.542, 8.508, 23.004], [4.373, 6.765, 22.529], [5.519, 5.004, 20.844], [7.439, 8.171, 16.635], [0.249, 3.327, 18.945], [6.892, 1.709, 18.761], [3.001, 5.049, 20.67], [6.818, 8.175, 18.626], [0.542, 1.509, 23.004], [7.232, 1.512, 24.535], [4.764, 0.48, 16.083], [0.687, 10.06, 19.056], [9.576, 10.224, 20.45], [4.155, 3.234, 20.399], [1.977, 8.511, 24.535], [0.258, 8.536, 20.974], [6.901, 6.762, 22.725], [1.654, 10.26, 22.719], [1.528, 4.956, 19.208], [9.763, 1.864, 14.765], [5.592, 6.636, 18.896], [9.67, 5.015, 24.481], [9.366, 3.293, 20.411], [9.672, 8.511, 24.476], [8.378, 6.761, 24.108], [4.372, 3.268, 22.53], [9.625, 6.764, 22.52], [7.23, 5.012, 24.538], [3.122, 3.258, 24.114], [8.378, 10.261, 24.105], [5.789, 1.512, 23.014], [9.628, 10.263, 22.52], [3.124, 10.259, 24.111], [8.31, 8.694, 20.055], [6.813, 4.947, 19.093], [2.759, 3.263, 18.866], [4.205, 6.736, 20.346], [3.124, 6.758, 24.114], [5.79, 8.513, 23.013], [4.284, 10.274, 20.482], [5.127, 0.501, 18.63], [0.219, 4.925, 20.893], [1.057, 9.824, 16.937], [2.986, 1.317, 20.435], [8.307, 1.259, 20.174], [7.654, 10.293, 17.755], [1.774, 8.062, 17.622], [10.102, 0.153, 12.512], [8.256, 9.445, 16.57], [8.213, 5.015, 20.684], [4.468, 10.274, 17.378], [4.248, 1.776, 14.899], [1.376, 8.352, 19.524], [7.746, 3.652, 14.922], [5.316, 3.152, 15.274], [6.61, 3.439, 16.031], [1.011, 1.718, 15.411], [8.089, 6.582, 18.746], [9.701, 0.127, 14.199], [2.996, 8.552, 20.229], [0.741, 10.392, 15.058], [2.458, 6.659, 17.144], [2.214, 10.473, 12.771], [7.007, 2.148, 16.772], [8.326, 10.062, 15.164], [2.577, 2.191, 15.057], [4.997, 8.874, 17.569]]}, "structure_after_r2SCAN": {"cell_angstrom": [10.5, 10.5, 30.0], "elements": "O Si O O Si Si O O O O O Si O Si O Si O O Si O O O O Si Si O Si O Si O Si O O O Si Si O O Si O O O Si O Si O Si Si Si O O O Si Si O O O Si O O O O O O O Si O O O O O O O O O Hf Hf O O O O O O O O Hf O O O O O O O Hf O O O O O O Hf Hf O O O O Hf O Hf Hf O O O Hf Hf O O O O Hf O O O Hf O Hf O O O Hf Hf Hf O Hf O Hf O Hf Hf Hf Hf O O Hf O O O O O P O P Al Al O O P Al O Al O O P O O O O O", "tags": "100000110010011000101101101111001010101110010001001100001110001000001010212211122222122112221212211112211111122111121221112122222222221111221111111111111111111111111111", "positions_angstrom": [[8.565, 9.296, 9.848], [5.124, 1.172, 6.484], [5.323, 3.706, 8.822], [8.865, 1.651, 6.186], [7.66, 2.62, 6.705], [10.136, 1.412, 7.157], [7.845, 1.748, 12.844], [3.7, 0.336, 10.717], [8.237, 4.099, 6.453], [4.528, 6.225, 8.828], [0.457, 8.176, 12.477], [8.641, 9.618, 8.313], [7.549, 8.554, 5.462], [3.369, 0.864, 12.226], [3.006, 2.445, 12.076], [0.167, 6.698, 8.848], [8.772, 8.165, 7.611], [3.753, 8.69, 9.289], [2.816, 9.96, 9.677], [9.89, 0.076, 8.035], [9.608, 4.026, 10.584], [4.507, 0.724, 13.321], [0.75, 8.021, 8.051], [9.751, 7.309, 11.816], [0.865, 9.698, 11.967], [2.434, 0.303, 8.347], [7.392, 8.799, 10.837], [8.224, 7.879, 11.889], [2.189, 3.385, 11.069], [3.18, 4.187, 10.087], [5.025, 7.752, 8.872], [9.002, 6.321, 5.643], [6.349, 1.946, 10.562], [10.246, 2.674, 8.185], [8.762, 2.521, 13.915], [6.013, 2.256, 9.018], [9.662, 8.473, 16.829], [3.163, 4.462, 7.424], [10.046, 2.625, 9.84], [1.336, 4.492, 11.898], [7.031, 10.21, 11.533], [3.552, 1.296, 6.103], [1.809, 5.321, 7.122], [8.958, 1.536, 10.42], [9.44, 5.14, 6.671], [1.423, 5.681, 8.675], [2.34, 0.419, 6.738], [10.231, 4.488, 12.029], [8.935, 7.883, 6.003], [7.305, 10.165, 7.589], [1.399, 9.582, 10.428], [3.256, 6.253, 15.854], [4.047, 4.688, 8.816], [1.264, 8.144, 6.502], [5.156, 1.198, 8.121], [0.493, 4.634, 6.402], [6.197, 8.042, 10.022], [7.608, 1.223, 11.318], [9.789, 3.496, 13.215], [9.471, 5.82, 8.149], [0.996, 1.225, 6.332], [10.416, 8.448, 5.599], [9.673, 5.893, 12.55], [2.024, 6.709, 6.256], [6.22, 2.295, 5.993], [6.49, 9.203, 6.541], [7.465, 2.416, 8.31], [5.609, 8.139, 7.396], [10.213, 7.058, 10.304], [2.268, 9.375, 6.215], [1.082, 2.392, 10.355], [5.518, 10.246, 5.806], [4.382, 4.338, 24.398], [1.398, 4.89, 17.063], [6.866, 9.587, 22.631], [8.341, 2.588, 24.018], [9.334, 6.087, 20.3], [2.918, 9.849, 17.63], [3.111, 5.677, 18.456], [1.617, 2.584, 22.632], [4.384, 7.836, 24.395], [6.864, 2.589, 22.635], [9.589, 2.596, 22.43], [4.385, 0.837, 24.395], [0.491, 6.139, 19.214], [5.752, 4.338, 22.925], [4.342, 9.59, 22.438], [6.582, 4.093, 16.942], [5.539, 2.592, 18.908], [1.617, 6.084, 22.634], [1.942, 0.832, 24.445], [9.636, 0.84, 24.384], [8.074, 2.711, 18.781], [0.503, 4.335, 22.917], [0.739, 0.712, 17.094], [7.196, 7.839, 24.446], [1.941, 4.332, 24.447], [0.264, 0.859, 20.731], [5.523, 7.919, 20.635], [5.529, 0.786, 20.818], [1.472, 1.037, 18.987], [0.506, 7.834, 22.915], [4.338, 6.09, 22.44], [5.488, 4.34, 20.769], [7.365, 7.634, 16.522], [0.245, 2.66, 18.861], [6.899, 1.07, 18.664], [2.98, 4.388, 20.565], [6.811, 7.525, 18.537], [0.507, 0.834, 22.914], [7.197, 0.837, 24.445], [4.737, -0.102, 16.01], [0.635, 9.376, 18.932], [9.55, 9.566, 20.36], [4.141, 2.558, 20.307], [1.942, 7.836, 24.446], [0.235, 7.87, 20.875], [6.866, 6.087, 22.636], [1.619, 9.585, 22.629], [1.524, 4.288, 19.096], [9.777, 1.469, 14.708], [5.585, 6.006, 18.837], [9.635, 4.34, 24.391], [9.363, 2.631, 20.324], [9.637, 7.836, 24.386], [8.342, 6.086, 24.019], [4.337, 2.593, 22.44], [9.589, 6.088, 22.43], [7.195, 4.337, 24.448], [3.087, 2.583, 24.024], [8.343, 9.586, 24.016], [5.754, 0.837, 22.924], [9.592, 9.588, 22.43], [3.089, 9.584, 24.021], [8.28, 8.043, 19.975], [6.8, 4.31, 19.053], [2.754, 2.582, 18.782], [4.171, 6.08, 20.251], [3.089, 6.084, 24.024], [5.755, 7.838, 22.923], [4.275, 9.608, 20.391], [5.093, -0.089, 18.542], [0.211, 4.267, 20.796], [1.007, 9.189, 16.802], [2.966, 0.632, 20.356], [8.298, 0.613, 20.095], [7.69, 9.716, 17.687], [1.751, 7.426, 17.503], [9.973, -0.086, 12.438], [8.223, 8.88, 16.465], [8.212, 4.373, 20.617], [4.428, 9.682, 17.3], [4.224, 1.296, 14.932], [1.349, 7.704, 19.404], [7.772, 3.238, 14.97], [5.324, 2.65, 15.267], [6.624, 2.908, 16.009], [0.984, 1.178, 15.396], [8.081, 5.947, 18.652], [9.612, -0.264, 14.125], [2.966, 7.888, 20.126], [0.653, 9.885, 14.964], [2.449, 6.018, 17.04], [2.07, 10.477, 12.718], [7.027, 1.588, 16.693], [8.278, 9.582, 15.098], [2.562, 1.678, 15.178], [4.94, 8.277, 17.509]]}, "run_times": ["melt and quench of 2 cells with the learned potential PET-MAD, 64 runs (168 atoms): 2,604 to 7,128 s each on 4 vCPUs (AMD EPYC, Intel Xeon).", "r²SCAN relaxation, 127 runs (168 atoms): 114 to 1,436 s each on 16 vCPUs (AMD EPYC, Intel Xeon).", "HSE06 single point, 4 runs (168 atoms): 409 to 771 s each on 16 vCPUs (AMD EPYC, Intel Xeon)."]}